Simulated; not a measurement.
{"formula": "Pd2Sn", "space_group": "Pnma", "property": "vacancy", "of": {"defect": "Pd vacancy", "site": ["Pd", "4c", 0.1718, 0.25, 0.5603], "charge": 0}, "method": {"name": "r²SCAN supercell, relaxed in a fixed cell", "program": "dft", "known_error": "In 25 pure metals the vacancy's energy was 0.3 eV from the measured one on average and up to 1.1 eV off; no alloy or metallic compound was checked, and of magnetic compounds only two oxides, whose O vacancies were 0.3 and 0.9 eV too high."}, "notes": ["It is in a supercell of 48 atoms that repeats every 10.0 Å.", "In the compound the chemical potential of Pd is at most its element's, and wherever it is lower, the vacancy costs less by as much.", "An element's sites are numbered in the order in which the structure lists them.", "The values leave out spin–orbit coupling."], "values": {"formation_energy_with_its_atom_put_in_its_element_eV": 0.89, "the_same_with_no_atom_moved_eV": 1.1, "element_as": "fcc Pd (space group Fm-3m, ferromagnetic in r²SCAN, unlike the real metal; the moments lower it by about 10 meV per atom)", "change_of_net_moment_muB": 0.0}, "structure": {"cell": {"a": 5.701, "b": 4.335, "c": 8.16}, "sites": [["Pd", "4c", 0.0479, 0.25, 0.2079], ["Pd", "4c", 0.1718, 0.25, 0.5603], ["Sn", "4c", 0.205, 0.25, 0.8881]], "relaxed_in": "r²SCAN", "starting_structure": "a calculated one from the Materials Project"}, "ground_state": {"method": "r²SCAN", "program": "dft", "energy_above_hull_meV_per_atom": 0, "magnetic_order": "none"}, "notes_on_the_results": {"notes": ["Of the sites that DFT relaxed, the cheapest is Pd2.", "Relaxing moves the nearest atoms: 5 Sn by between 0.18 Å inwards and 0.03 Å outwards; 8 Pd by between 0.10 Å inwards and 0.07 Å outwards.", "A learned potential (PET-OMat) gave DFT its first guesses, and found no other low minimum by pushing the atoms around this vacancy. Also relaxed: Pd1, 0.15 eV higher (its largest move is Sn's 0.13 Å). That comparison is only on the relaxation's coarser k-points."]}, "run_times": {"this_property": ["The learned potential PET-OMat, relaxations of a supercell with a vacancy (47 atoms, 2 defect positions): 30 s on 16 vCPUs (AMD EPYC).", "r²SCAN relaxation in a fixed cell, 3 runs (3×3×3 k-mesh, 4 steps): from 44 s (47 atoms) to 53 s (48 atoms) on 16 vCPUs (AMD EPYC), summing to 2.5 min.", "r²SCAN single point, 8 runs: from 19 s (12 atoms, 768 k-points) to 2.9 min (47 atoms, 192 k-points) on 16 vCPUs (AMD EPYC), summing to 9.7 min.", "r²SCAN single point (12 atoms, 108 k-points): 13 s on 4 vCPUs (AMD EPYC).", "Together these used 3.4 vCPU-hours.", "Its runs, timed or not, include those on the perfect crystal, but not any shared ones behind its element's energy."]}}